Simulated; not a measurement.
{"title": "HF breaking the last Si–O back bond of (*O)SiF₃, with NH₃ as the proton's relay, on amorphous SiO₂ with 4.1 F per nm² (after 2 HF), at site 1", "sort": "cleavage of the last back bond", "process": "chemical etching, by neutral molecules or atoms in a vacuum, with no ions, light or solvent", "equation": "(*O)SiF₃ + HF(g) + NH₃(g) → *OH + NH₃(g) + SiF₄(g)", "notation": "A star marks an atom that is bound to the rest of the solid, a dot a dangling bond, and (g) one molecule or atom in the gas.", "surface": "amorphous SiO₂ with 4.1 F per nm². The surface had already been through (*O)₃SiF + HF(g) → (*O)₂SiF₂ + *OH. Then came (*O)₂SiF₂ + HF(g) → (*O)SiF₃ + *OH. Each earlier step gave the lowest such product that a search found, whatever its barrier. The values are those of this slab's site 1 alone, and a glass's other sites can differ widely, even with the same formula.", "molecules": ["HF, hydrogen fluoride", "NH₃, ammonia"], "series": [{"series": "A molecule breaks one of a surface atom's bonds (the etchant: HF; the surface: amorphous SiO₂ with 4.1 F per nm²; the site: 1; the bond: to *O (a back bond); the atom's end groups: F₃; the atom's bonds to the solid: 1; the earlier steps: 2 × HF)", "what_changes": "the proton's relay", "here": "NH₃"}, {"series": "A molecule breaks one of a surface atom's bonds (the etchant: HF; the proton's relay: NH₃; the atom's end groups: F₃; the atom's bonds to the solid: 1; the earlier steps: 2 × HF; the kind of bond: one to the solid)", "what_changes": "the surface and its site", "here": "amorphous SiO₂ with 4.1 F per nm²; site 1; (*O)SiF₃; bond to *O (a back bond)"}, {"series": "A molecule breaks one of a surface atom's bonds (the etchant: HF; the proton's relay: NH₃; the surface: amorphous SiO₂ with 4.1 F per nm²; the site: 1; the atom's end groups at first: F; the kind of bond: one to the solid; the earlier steps' gas: HF)", "what_changes": "the number of earlier steps on that atom", "here": "2, (*O)SiF₃, bond to *O (a back bond)"}], "method": {"slab": "The slab was cut from a glass that the learned potential PET-MAD-S 1.6 quenched from the melt, and that r²SCAN+rVV10 relaxed to zero stress. Its lower part is held, and the cut bonds there are capped with H or OH. That potential chose which silanols to condense, and annealed the top, and r²SCAN+rVV10 then chose among several forms. F took the place of every silanol's OH, and one Si bears two. For this record DFT relaxed all but the 34 held atoms of the slab's 99 (Si₂₉H₈O₅₄F₈), in a periodic cell of 12.05 by 12.04 Å at 91° (1.45 nm²) that is 25 Å high. The cell's sides and the held atoms' places were set beforehand, with our DFT code, another plane-wave PAW code.", "dft": "Plane-wave PAW DFT in VASP 6.6.1, with a cutoff of 500 eV, the Γ point alone, Gaussian smearing of 0.01 eV and a dipole correction. Each gas is one molecule in a box, at the same cutoff. The PAW datasets are VASP's F_GW_new, H_GW, N_GW_new, O_GW_new and Si, whose projectors are applied in real space on slabs. Structures were converged on r²SCAN+rVV10's own forces, to 0.03 eV/Å unless a doubt says otherwise, by our optimiser, in which a learned potential only chooses the next point. Each energy is then a single point from a fresh start, with its total moment held at a whole number. Where a closed shell on a slab had orbitals that polarise easily, or a narrow gap, a start with opposed moments was tried too, and a triplet if that won, if the gap was narrow or, in r²SCAN+rVV10, if one atom had filled and empty levels close together. A molecule with a small gap was tried at other total moments. Other methods began from r²SCAN+rVV10's moments, and on a slab kept an open shell's total. The lowest state is given, and that search can miss a lower one. The values in HSE06-D3(BJ), rev-vdW-DF2 and RPBE are such single points on r²SCAN+rVV10's structures, and not those methods' own minima or saddles. RPBE has no dispersion term, so can put a state that dispersion binds, as it does a large adsorbed molecule, far too high. Short launches in RPBE start each run, seed its spins, and print the charges of r²SCAN+rVV10's orbitals, which they then hold still. Their energies and forces, of which VASP can warn, aren't used. HSE06's exact exchange is on VASP's coarser grid (PRECFOCK = Fast), which by an estimate puts about 1% of such cases off by 0.02 to 0.05 eV, or over 10% of a small value.", "search": "Paths were searched with the potential PET-MAD (PET-MAD-S 1.6, learned from r²SCAN without spin), with D3(BJ) added. From 1 choice of reacting atoms it relaxed 191 poses with the bonds half made, tried to climb from 21 of them to saddles, and drove the bonds from 16 other starts, and found 20 paths, repeats included. 5 of the lowest paths were then tried in DFT. The record gives one that runs downhill from the gas if there is one, and otherwise the lowest, preferring those without side reactions. Each saddle has a negative curvature in DFT, and was followed down on both sides. A lower path, or another reaction altogether, may exist. Any barrier between the gas and the path's start wasn't searched for in DFT. Beside those counts, a second search from 33 new starts, with another learned potential, offered DFT one further path. The lowest product was also sought by a second search, from new starts. Adsorbed forms were then sought again, by 234 relaxations on PET-MAD, this time also keeping those in which a proton passes to a base. DFT relaxed 1 of the new forms, which gave the adsorbed complex.", "clusters": "A value “on a cluster” is the slab's in HSE06-D3(BJ), plus the named method's less HSE06-D3(BJ)'s on H7F4NOSi2, which is cut from each structure around the reacting atoms, with H on its 3 cut bonds. A gas is its own cluster. Those runs are PySCF's, all-electron and scalar-relativistic (X2C), with density fitting and no counterpoise correction. The functionals are in x2c-TZVPPall with added diffuse functions, and the VV10 and rVV10 terms are evaluated on densities that were converged without them. CCSD(T) is on restricted Hartree–Fock orbitals in x2c-TZVPPall, with a frozen core, and without the empty natural orbitals that MP2 and HSE06 hardly fill. MP2 adds those orbitals and the step to x2c-QZVPPall with diffuse functions, without extrapolating. Whatever the cluster leaves out, such as most of a molecule's binding by dispersion, stays the hybrid's. In six steps of deposition, ωB97M-V's values on a cluster lay a mean 0.07 eV (6%) from its values on the whole slab in our DFT code, mostly binding more, and 0.19 eV (25%) for one adsorption.", "zero_point_terms": "They are harmonic, from the vibrations of 12 atoms at and around the reacting bonds, with all the others held. DFT's are from central differences of 0.03 Å, which soften the turning of an X–H, so that a free H₂'s or HF's reads up to about 200i cm⁻¹. "}, "known_errors": ["Where 17 saddles from the same search were set against experiments, mostly for small molecules on silicon and metals, r²SCAN+rVV10's energy from the gas was off by 0.38 eV on average (70% of their mean size), and too low in 16. Against seven measured activation energies of eliminations from silanes, halodisilanes and germanes in the gas, r²SCAN+rVV10 with zero-point terms was off by 0.18 eV on average (8%), and missed our mark on the changes between like reactions (0.28 eV off, or about 100% of their mean size). On those molecules ωB97M-V (7%) and CCSD(T) (5%) met our marks. The highest step of one atom's removal didn't predict the measured activation energies of eight whole etches of Si and SiO₂, and missed our mark. Three of those, all by halogens or their atoms, had a stage for which no path to a stable product was found, and the other five were off by 0.8 eV on average (about 80%). These checks, and any counts of repeated searches, are from calculations in our DFT code, another code. The quickest 26 of 28 steps that were searched afresh in both codes had the same sort of outcome, though in one a search found only a part of the path. Their r²SCAN+rVV10 barriers and other energies differed by a mean 0.018 eV (under 2%), and by at most 0.05 eV but for two reaction energies (0.13 and 0.28 eV), whose searches probably found different products. The other 2 weren't compared.", "In a random 44 steps with a whole barrier, a harder search from another seed moved that by a mean 0.04 eV (3%), and lowered no highest saddle by over 0.05 eV, but in two it found only a barrier 0.3 or 0.5 eV (5 or 48%) higher. Of eight with a partial or stray path, it lowered one by 1.05 eV (75% of those barriers' mean). Of 11 with no barrier, it gave a saddle in one. ", "Energies are electronic ones, extrapolated to no smearing, with no zero-point, thermal or entropy terms and no spin–orbit coupling. They hold for this slab and coverage, and the slab's size wasn't varied for this case.", "A lower adsorbed form may still lie nearby. ", "A surface that earlier steps prepared may not be in its lowest form. "], "doubts": ["Some of these results are doubtful; see the notes after them."], "reacting_bonds": {"mechanism_searched": "The reacting Si atom gains F, and the O atom from which it parts gains H. The proton goes by way of NH₃, which takes it and gives up one of its own.", "site_and_mechanism": "by a relay", "bonds_to_form": ["Si74–F100", "N102–H101", "O63–H103"], "bonds_to_break": ["F100–H101", "N102–H103", "Si74–O63"]}, "outcome": "One saddle was found on the path. The step's largest rise is from the adsorbed complex to the products apart.", "values": [{"quantity": "barrier, for a later part of the step", "definition": "The energy of the saddle less that of the adsorbed complex. The path itself starts 0.23 eV above the latter, and no barrier between those two was calculated.", "eV": {"r²SCAN+rVV10": 0.6, "CCSD(T) on a cluster": 0.7, "HSE06-D3(BJ)": 0.74, "rev-vdW-DF2": 0.74, "RPBE": 1.09, "ωB97M-V on a cluster": 0.73}, "agreement": "The slab's 3 methods with dispersion span 0.14 eV, or 23% of r²SCAN+rVV10's value.", "zero_point_term_to_add_eV": {"r²SCAN+rVV10": -0.05}}, {"quantity": "saddle's energy from the gas, for a later part of the step", "definition": "The energy of the saddle less that of the reactants apart. It's negative where the saddle lies below the gas's level.", "eV": {"r²SCAN+rVV10": -0.9, "CCSD(T) on a cluster": -0.51, "HSE06-D3(BJ)": -0.63, "rev-vdW-DF2": -0.7, "RPBE": 0.31, "ωB97M-V on a cluster": -0.61}, "agreement": "The slab's 3 methods with dispersion agree on the sign, and span 0.27 eV, or 30% of r²SCAN+rVV10's value. RPBE, without dispersion, has the opposite sign to r²SCAN+rVV10.", "zero_point_term_to_add_eV": {"r²SCAN+rVV10": 0.17}}, {"quantity": "reverse barrier, for a part of the step", "definition": "The energy of the saddle less that of the path's end.", "eV": {"r²SCAN+rVV10": 0.05, "CCSD(T) on a cluster": 0.15, "HSE06-D3(BJ)": 0.1, "rev-vdW-DF2": 0.07, "RPBE": 0.31, "ωB97M-V on a cluster": 0.11}, "agreement": "The slab's 3 methods with dispersion span 0.05 eV.", "zero_point_term_to_add_eV": {"r²SCAN+rVV10": -0.03}}, {"quantity": "largest rise", "definition": "Each method's own largest rise from one state to a later one, between the reactants and the products, among the states that it calculated. In r²SCAN+rVV10 it's from the adsorbed complex to the products apart.", "eV": {"r²SCAN+rVV10": 1.47, "CCSD(T) on a cluster": 1.21, "HSE06-D3(BJ)": 1.39, "rev-vdW-DF2": 1.34, "RPBE": 1.09, "ωB97M-V on a cluster": 1.34}, "agreement": "The slab's 3 methods with dispersion span 0.13 eV, or 9% of r²SCAN+rVV10's value.", "zero_point_term_to_add_eV": {"r²SCAN+rVV10": -0.16}}, {"quantity": "adsorption energy", "definition": "The energy of the adsorbed complex less that of the reactants apart. It's negative where the gas binds, and includes a proton's move to a base. Only places near the reacting sites were searched.", "eV": {"r²SCAN+rVV10": -1.5, "CCSD(T) on a cluster": -1.2, "HSE06-D3(BJ)": -1.37, "rev-vdW-DF2": -1.45, "RPBE": -0.78, "ωB97M-V on a cluster": -1.34}, "agreement": "The slab's 3 methods with dispersion agree on the sign, and span 0.13 eV, or 9% of r²SCAN+rVV10's value. RPBE, without dispersion, has the same sign as r²SCAN+rVV10.", "zero_point_term_to_add_eV": {"r²SCAN+rVV10": 0.22}}, {"quantity": "reaction energy", "definition": "The energy of the products apart less that of the reactants apart. It's negative where the step releases energy. The surface after was relaxed from this path's end, and may not be in its lowest form.", "eV": {"r²SCAN+rVV10": -0.03, "CCSD(T) on a cluster": 0.01, "HSE06-D3(BJ)": 0.02, "rev-vdW-DF2": -0.11, "RPBE": -0.66, "ωB97M-V on a cluster": 0.0}, "agreement": "The slab's 3 methods with dispersion lie on both sides of zero, and span 0.13 eV.", "zero_point_term_to_add_eV": {"r²SCAN+rVV10": 0.06}}, {"quantity": "reaction energy before anything leaves", "definition": "The energy of the path's end less that of the reactants apart.", "eV": {"r²SCAN+rVV10": -0.94, "CCSD(T) on a cluster": -0.66, "HSE06-D3(BJ)": -0.73, "rev-vdW-DF2": -0.78, "RPBE": -0.01, "ωB97M-V on a cluster": -0.72}, "agreement": "The slab's 3 methods with dispersion agree on the sign, and span 0.21 eV, or 22% of r²SCAN+rVV10's value.", "zero_point_term_to_add_eV": {"r²SCAN+rVV10": 0.19}}, {"quantity": "desorption energy of what leaves", "definition": "The energy of the products apart less that of the path's end. It includes the surface's relaxation afterwards, and no barrier to it was searched for.", "eV": {"r²SCAN+rVV10": 0.91, "CCSD(T) on a cluster": 0.67, "HSE06-D3(BJ)": 0.75, "rev-vdW-DF2": 0.66, "RPBE": -0.65, "ωB97M-V on a cluster": 0.73}, "agreement": "The slab's 3 methods with dispersion agree on the sign, and span 0.25 eV, or 27% of r²SCAN+rVV10's value. RPBE, without dispersion, has the opposite sign to r²SCAN+rVV10.", "zero_point_term_to_add_eV": {"r²SCAN+rVV10": -0.13}}], "notes": ["In the adsorbed complex a proton is already shared or has passed to a base, and no other bond has changed. That is the lowest state found before the highest saddle.", "A separate search over sites and conformers found no product of this equation alone that lies more than 0.05 eV below this path's.", "No rate is given, since the barrier or the vibrations that were calculated don't support one."], "states": {"about": "All of these are r²SCAN+rVV10's, unless a key names another method. An atom's number is its place in the cell, and a bonded neighbour is any atom within about 1.3 times the sum of the covalent radii, which at a saddle can be a mere contact. Energies count from the surface before the step, with any arriving gas far away. An imaginary wavenumber is from DFT's curvature along a direction that the optimiser's model gave, so its size is roughly a lower limit. Stiff vibrations are the harmonic ones above 1300 cm⁻¹, of the atoms around the reacting bonds alone. A slab's gap and edges are those of the whole thin slab at its k-points, surface states and underside included, so they aren't the material's own. Where a molecule has no bound empty level, its LUMO is a state of its box. The dipole is the whole cell's, and is positive where its positive end is on top. Bader's charges are from VASP's smooth valence density, in basins that critic2 found, and in tests lay up to 0.23 e from those of our DFT code (about 6% of Si's, and 10% of H's). ", "in_order": [{"state": "the surface before the step", "is": "a minimum", "lengths_Å": {"Si74–O63": 1.6}, "bonded_neighbours_Å": {"O63": "Si74 1.60, Si48 1.61", "Si74": "F98 1.56, F96 1.57, F94 1.57, O63 1.60"}, "bader_charges_e": {"O63": -1.62, "Si74": 3.29}, "gap_eV": {"r²SCAN+rVV10": 6.56, "HSE06-D3(BJ)": 7.71}, "band_edges_from_the_vacuum_eV": {"r²SCAN+rVV10": {"highest_filled": -8.7, "lowest_empty": -2.14}, "HSE06-D3(BJ)": {"highest_filled": -9.67, "lowest_empty": -1.96}}, "dipole_e_Å": -0.75, "angles_deg": {"Si74–O63–Si48": 145}}, {"state": "the first arriving gas", "is": "a molecule of HF", "lengths_Å": {"F100–H101": 0.92}, "stiff_vibrations_per_cm": [4055], "bonded_neighbours_Å": {"F100": "H101 0.92", "H101": "F100 0.92"}, "bader_charges_e": {"F100": -0.77, "H101": 0.77}, "homo_lumo_gap_eV": {"r²SCAN+rVV10": 9.72, "HSE06-D3(BJ)": 10.73}}, {"state": "the second arriving gas", "is": "a molecule of NH₃", "lengths_Å": {"N102–H103": 1.01}, "stiff_vibrations_per_cm": [1663, 1665, 3449, 3570, 3574], "bonded_neighbours_Å": {"N102": "H104 1.01, H103 1.01, H105 1.01", "H103": "N102 1.01"}, "bader_charges_e": {"N102": -1.23, "H103": 0.41}, "homo_lumo_gap_eV": {"r²SCAN+rVV10": 6.21, "HSE06-D3(BJ)": 6.75}}, {"state": "the adsorbed complex", "is": "a minimum off the path, the lowest that was found before the step's heavy atoms react, which may lie at another site", "energy_eV": -1.5, "lengths_Å": {"N102–H101": 1.13, "F100–H101": 1.34, "N102–H103": 1.02, "F100–H99": 1.36, "F100–Si74": 2.55}, "bonded_neighbours_Å": {"Si74": "F94 1.57, F96 1.57, F98 1.58, O63 1.60", "H99": "O77 1.05", "F100": "none", "H101": "N102 1.13", "N102": "H104 1.01, H103 1.02, H105 1.04, H101 1.13", "H103": "N102 1.02"}, "bader_charges_e": {"Si74": 3.29, "H99": 0.72, "F100": -0.78, "H101": 0.62, "N102": -1.35, "H103": 0.52, "sum over the atoms from the gas": 0.07}, "gap_eV": {"r²SCAN+rVV10": 6.51, "HSE06-D3(BJ)": 7.62}, "dipole_e_Å": -0.07}, {"state": "the path's start", "is": "a minimum", "energy_eV": -1.27, "lengths_Å": {"Si74–F100": 1.63, "N102–H101": 1.02, "O63–H103": 1.67, "F100–H101": 2.41, "N102–H103": 1.06, "Si74–O63": 1.82}}, {"state": "the saddle", "is": "a saddle", "energy_eV": -0.9, "lengths_Å": {"Si74–F100": 1.58, "N102–H101": 1.01, "O63–H103": 1.12, "F100–H101": 2.46, "N102–H103": 1.43, "Si74–O63": 2.34}, "angles_deg": {"H101–F100–Si74": 136, "O63–Si74–F100": 78, "F100–H101–N102": 89, "H103–N102–H101": 109, "N102–H103–O63": 172, "Si74–O63–H103": 99}, "stiff_vibrations_per_cm": [1330, 1398, 1513, 1647, 1660, 3452, 3567, 3585], "bonded_neighbours_Å": {"O63": "H103 1.12, Si48 1.61", "Si74": "F96 1.57, F100 1.58, F94 1.58, F98 1.59", "F100": "Si74 1.58", "H101": "N102 1.01", "N102": "H101 1.01, H104 1.01, H105 1.01", "H103": "O63 1.12"}, "bader_charges_e": {"O63": -1.5, "Si74": 3.29, "F100": -0.83, "H101": 0.48, "N102": -1.28, "H103": 0.63}, "gap_eV": {"r²SCAN+rVV10": 6.17, "HSE06-D3(BJ)": 7.13}, "dipole_e_Å": -0.15}, {"state": "the path's end", "is": "a minimum", "energy_eV": -0.94, "lengths_Å": {"Si74–F100": 1.56, "N102–H101": 1.01, "O63–H103": 1.04, "F100–H101": 2.52, "N102–H103": 1.58, "Si74–O63": 2.78}, "stiff_vibrations_per_cm": [1306, 1639, 1660, 2375, 3450, 3571, 3583], "bonded_neighbours_Å": {"O63": "H103 1.04, Si48 1.60", "Si74": "F96 1.56, F100 1.56, F94 1.57, F98 1.57", "F100": "Si74 1.56", "H101": "N102 1.01", "N102": "H101 1.01, H105 1.01, H104 1.01", "H103": "O63 1.04"}, "bader_charges_e": {"O63": -1.51, "Si74": 3.3, "F100": -0.83, "H101": 0.45, "N102": -1.26, "H103": 0.67}, "gap_eV": {"r²SCAN+rVV10": 5.87, "HSE06-D3(BJ)": 6.82}, "dipole_e_Å": -0.14}, {"state": "the surface after the step", "is": "a minimum", "lengths_Å": {"O63–H103": 0.97}, "stiff_vibrations_per_cm": [3662], "bonded_neighbours_Å": {"O63": "H103 0.97, Si48 1.61", "H103": "O63 0.97"}, "bader_charges_e": {"O63": -1.5, "H103": 0.7}, "gap_eV": {"r²SCAN+rVV10": 6.49, "HSE06-D3(BJ)": 7.6}, "band_edges_from_the_vacuum_eV": {"r²SCAN+rVV10": {"highest_filled": -8.47, "lowest_empty": -1.99}, "HSE06-D3(BJ)": {"highest_filled": -9.43, "lowest_empty": -1.83}}, "dipole_e_Å": -0.58}, {"state": "the first leaving gas", "is": "a molecule of NH₃", "lengths_Å": {"N102–H101": 1.01}, "stiff_vibrations_per_cm": [1661, 1662, 3443, 3564, 3565], "bonded_neighbours_Å": {"H101": "N102 1.01", "N102": "H105 1.01, H104 1.01, H101 1.01"}, "bader_charges_e": {"H101": 0.39, "N102": -1.2}, "homo_lumo_gap_eV": {"r²SCAN+rVV10": 6.21, "HSE06-D3(BJ)": 6.76}}, {"state": "the second leaving gas", "is": "a molecule of SiF₄", "lengths_Å": {"Si74–F100": 1.56}, "bonded_neighbours_Å": {"Si74": "F98 1.56, F96 1.56, F94 1.56, F100 1.56", "F100": "Si74 1.56"}, "bader_charges_e": {"Si74": 3.3, "F100": -0.82}, "homo_lumo_gap_eV": {"r²SCAN+rVV10": 10.5, "HSE06-D3(BJ)": 11.51}}]}, "structures": {"about": "Positions in Å of the reacting groups and the atoms that hold them, with the vacuum along +z. The minima and saddles are r²SCAN+rVV10's. The slab is periodic in its plane, so two bonded atoms may be printed a cell apart.", "the path's start": "Si48 7.45 2.56 12.03; O63 6.78 3.20 13.34; Si74 5.01 3.23 13.76; F94 4.86 1.84 12.91; F96 4.85 4.61 12.97; F98 3.45 3.15 14.23; F100 5.48 3.27 15.32; H101 7.66 3.47 16.33; N102 7.86 2.64 15.77; H103 7.57 2.86 14.78; H104 8.84 2.37 15.82; H105 7.26 1.86 16.05", "the saddle": "Si48 7.45 2.57 12.05; O63 6.78 3.22 13.36; Si74 4.54 3.19 14.04; F94 4.78 1.69 13.62; F96 4.45 4.22 12.86; F98 3.06 3.12 14.60; F100 5.28 3.71 15.34; H101 7.55 3.55 16.25; N102 7.70 2.73 15.68; H103 7.26 2.99 14.35; H104 8.67 2.44 15.76; H105 7.12 1.97 16.03", "the path's end": "Si48 7.46 2.57 12.04; O63 6.75 3.25 13.30; Si74 4.17 3.29 14.33; F94 4.66 1.81 14.43; F96 4.14 3.81 12.87; F98 2.70 3.29 14.90; F100 4.99 4.23 15.27; H101 7.17 3.61 16.36; N102 7.38 2.79 15.80; H103 7.09 3.04 14.27; H104 8.34 2.52 15.99; H105 6.79 2.02 16.09"}, "notes_on_the_results": {"doubts": ["This is one patch of 1.5 nm² of one glass, whose sites differ from each other and from other patches'. It has strained small rings, and hollows about 5 Å deep. Its highest filled level lies at its back.", "At the path's start F100–H101 parted already. No saddle was located for that, and one may lie higher.", "One of the potential's lowest adsorbed complexes reacted as DFT relaxed it, by this step or another, so there may be a way with no barrier."]}, "run_times": ["search for the lowest product with the learned potential PET-MAD and D3(BJ), 4 runs (97 to 105 atoms): 306 to 794 s each on 16 vCPUs (AMD EPYC).", "relaxations with the learned potential PET-MAD and D3(BJ) (99 atoms): 539 s on 8 vCPUs (AMD EPYC).", "search for the step's paths with the learned potential PET-MAD and D3(BJ) (105 atoms): 7,742 s on 16 vCPUs (AMD EPYC).", "starts for a second search with the learned potential PET-MAD and D3(BJ) (105 atoms): 412 s on 8 vCPUs (AMD EPYC).", "searches for saddles and their ends with a learned potential, and not DFT (105 atoms): 216 s on one shared H100.", "single points on a second search's paths with the learned potential PET-MAD and D3(BJ) (105 atoms): 103 s on 4 vCPUs (AMD EPYC).", "first guesses at the step's saddles with the learned potential PET-MAD and D3(BJ) (101 atoms): 289 s on 16 vCPUs (AMD EPYC).", "relaxations with a learned potential, and not DFT (96 atoms): 28 s on one shared H100.", "checks of the proposed structures with the learned potential PET-MAD and D3(BJ) (101 atoms): 68 s on 8 vCPUs (AMD EPYC).", "search for adsorbed complexes with the learned potential PET-MAD and D3(BJ), 2 runs (105 atoms): 926 to 977 s each on 16 vCPUs (AMD EPYC).", "single points of a molecule or a capped cluster in HSE06-D3(BJ), ωB97M-V, r²SCAN+rVV10, in a triple-zeta basis, in PySCF, 9 runs (2 to 15 atoms): 8 to 112 s each on 8 vCPUs (AMD EPYC, Intel Xeon).", "CCSD(T) of a molecule or a capped cluster in a triple-zeta basis, with MP2 in a quadruple-zeta one, in PySCF, 6 runs (2 to 9 atoms): 7 to 94 s each on 8 vCPUs (AMD EPYC, Intel Xeon).", "CCSD(T) of a molecule or a capped cluster in a triple-zeta basis, with MP2 in a quadruple-zeta one, in PySCF, 3 runs (15 atoms): 326 to 534 s each on 16 vCPUs (AMD EPYC, Intel Xeon)."]}